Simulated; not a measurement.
{"material": "amorphous La₀.₆Al₀.₄O₁.₅ on GaAs", "family": "amorphous insulators on silicon, germanium and other cubic channels", "design": {"channel": "GaAs", "host": "La", "guest": "Al", "share": 0.4, "nitrogen": 0}, "what": "one periodic stack of amorphous La₀.₆Al₀.₄O₁.₅ and GaAs(001), with two interfaces", "formula": "Al20Ga48La30As40O87", "method": "A stack is periodic, with two abrupt interfaces on GaAs(001), and has no native oxide, interlayer, hydrogen or fixed charge. Both of the channel's faces end in Ga. The insulator has just enough extra anions to take the electrons of the faces' cut bonds. The insulator was melted and quenched between the faces by the learned potential PET-MAD, with every mass set to 25 u, under restraints that keep the channel whole, its back bonds free of anions, the anions apart and the film unpolarised. Then r²SCAN relaxed it for up to about eight steps at one k-point, with the channel's inner planes held, and lined up the two sides by the potentials at their atoms. The insulator's edges are medians over 6 cells of the glass alone, which PET-MAD quenched and r²SCAN relaxed. They are from PBE0 with 1/ε∞ of exact exchange, in one snapshot of PET-MAD's zero-point and 300 K vibrations. The channel's edges are HSE06's at r²SCAN's lattice, with the valence edge raised as spin–orbit coupling raises r²SCAN's. The code is our DFT code, but for the channel's lattice and spin–orbit shift and the glass's ε∞, which are VASP's.", "check_against_measurements": {"summary": "This method failed its check, against internal photoemission from one group on 12 channels and photoemission from seven groups on silicon. Between channels, a change in the insulator's conduction edge over the channel's valence edge was 0.68 eV off (root mean square), where 0.5 was allowed and predicting no change gives 0.70. A change of insulator was 0.69 eV off for electrons, against 0.64, and 0.87 for holes, against 0.92. Without silica, both were about twice as far off as predicting no change. Against internal photoemission, the conduction edges of insulators other than silica lay 0.5 eV too low on silicon, on average, and 0.5 eV too high on germanium. Barriers for holes were 0.7 eV too high on average, and Al₂O₃'s and HfO₂'s on silicon 0.9 to 2.3 eV too high. Nine of the alloy channels weren't compared, SiGe among them. The channel's gap, which the barrier for electrons subtracts, is unchecked, as are the density, the permittivity and the bonds.", "properties": {}}, "caveats": ["The potential feels no long-range field, and it sets where the ions near the interface end up, and so the interface's dipole. Melting eight pairs again in r²SCAN moved their mean barriers by up to 0.7 eV, and the standard errors leave that out.", "A stack has a gap if r²SCAN gives it over 0.3 eV at its one k-point. The others are averaged in, and the mean is unsound if they are the majority.", "By our own rule, a cell is partly crystallised if its cations' strongest Bragg peak is over half a perfect crystal's. Glassy ones have 0.15 to 0.4 of it, and some lie between.", "The hybrid's gaps of these glasses can miss those of real films by about 2 eV either way. Silica's is 9.9 eV against a measured 8.9 (Afanas'ev and Stesmans, 2000)."], "against_photoemission": "This very pair wasn't compared. In the check's AlLaO₃ on GaAs, the insulator's conduction edge over the channel's valence edge is 0.48 eV above one group's measured value, and the barrier for holes is 0.13 eV below what follows from that group's gap of the insulator. This design may miss by another amount.", "this_stack": {"electron_barrier_ev": 1.835, "hole_barrier_ev": 2.901, "r2scan_gap_at_one_k_point_ev": 1.714}, "mean_of_all_stacks": {"electron_barrier_ev": 2.016, "hole_barrier_ev": 2.72, "percent_with_a_gap": 100.0}, "partly_crystallised": false, "strongest_bragg_peak_of_the_cations": 0.172, "mean_atom_of_the_channel_faces": {"bonds_to_insulator_anions": 2.062, "bonds_to_insulator_cations": 0.062, "bonds_along_the_face": 0.0, "share_with_under_four_bonds": 0.0}, "largest_force_left_ev_angstrom": 0.12, "quench_ps": 13.8, "structure_from_learned_potential": {"lattice_angstrom": [[11.336, 0.0, 0.0], [0.0, 11.336, 0.0], [0.0, 0.0, 31.73]], "sites_fractional": [["Ga", 0.0066, 0.0027, 0.4442], ["Ga", 0.2016, 0.2161, 0.454], ["Ga", 0.9612, 0.4396, 0.4547], ["Ga", 0.3036, 0.7864, 0.4548], ["Ga", 0.5004, 0.0213, 0.4392], ["Ga", 0.7625, 0.1991, 0.4599], ["Ga", 0.5191, 0.5311, 0.4408], ["Ga", 0.7146, 0.7288, 0.4326], ["As", 0.113, 0.3651, 0.4055], ["As", 0.3587, 0.1388, 0.4032], ["As", 0.1363, 0.8677, 0.407], ["As", 0.3749, 0.6394, 0.4016], ["As", 0.6319, 0.3679, 0.4076], ["As", 0.8744, 0.1192, 0.401], ["As", 0.6195, 0.8851, 0.3971], ["As", 0.8804, 0.6176, 0.4073], ["Ga", 0.9978, 0.2487, 0.3567], ["Ga", 0.2487, 0.9998, 0.3586], ["Ga", 0.0039, 0.749, 0.3595], ["Ga", 0.2469, 0.4999, 0.3596], ["Ga", 0.5003, 0.2582, 0.3597], ["Ga", 0.7526, 0.0017, 0.3549], ["Ga", 0.4981, 0.7507, 0.3544], ["Ga", 0.7469, 0.4947, 0.3595], ["As", 0.125, 0.125, 0.3126], ["As", 0.375, 0.375, 0.3126], ["As", 0.125, 0.625, 0.3126], ["As", 0.375, 0.875, 0.3126], ["As", 0.625, 0.125, 0.3126], ["As", 0.875, 0.375, 0.3126], ["As", 0.625, 0.625, 0.3126], ["As", 0.875, 0.875, 0.3126], ["Ga", 0.0, 0.0, 0.268], ["Ga", 0.25, 0.25, 0.268], ["Ga", 0.0, 0.5, 0.268], ["Ga", 0.25, 0.75, 0.268], ["Ga", 0.5, 0.0, 0.268], ["Ga", 0.75, 0.25, 0.268], ["Ga", 0.5, 0.5, 0.268], ["Ga", 0.75, 0.75, 0.268], ["As", 0.125, 0.375, 0.2233], ["As", 0.375, 0.125, 0.2233], ["As", 0.125, 0.875, 0.2233], ["As", 0.375, 0.625, 0.2233], ["As", 0.625, 0.375, 0.2233], ["As", 0.875, 0.125, 0.2233], ["As", 0.625, 0.875, 0.2233], ["As", 0.875, 0.625, 0.2233], ["Ga", 0.0, 0.25, 0.1786], ["Ga", 0.25, 0.0, 0.1786], ["Ga", 0.0, 0.75, 0.1786], ["Ga", 0.25, 0.5, 0.1786], ["Ga", 0.5, 0.25, 0.1786], ["Ga", 0.75, 0.0, 0.1786], ["Ga", 0.5, 0.75, 0.1786], ["Ga", 0.75, 0.5, 0.1786], ["As", 0.125, 0.125, 0.134], ["As", 0.375, 0.375, 0.134], ["As", 0.125, 0.625, 0.134], ["As", 0.375, 0.875, 0.134], ["As", 0.625, 0.125, 0.134], ["As", 0.875, 0.375, 0.134], ["As", 0.625, 0.625, 0.134], ["As", 0.875, 0.875, 0.134], ["Ga", 0.0063, 0.993, 0.0875], ["Ga", 0.2456, 0.2552, 0.0915], ["Ga", 0.0033, 0.4991, 0.0901], ["Ga", 0.2534, 0.7482, 0.0895], ["Ga", 0.5071, 0.9957, 0.0875], ["Ga", 0.7537, 0.2454, 0.0889], ["Ga", 0.5066, 0.4946, 0.0905], ["Ga", 0.7462, 0.7555, 0.088], ["As", 0.1291, 0.3801, 0.0428], ["As", 0.3769, 0.1349, 0.0499], ["As", 0.1297, 0.86, 0.0402], ["As", 0.3908, 0.6284, 0.0478], ["As", 0.6287, 0.3681, 0.0438], ["As", 0.8832, 0.1234, 0.0428], ["As", 0.6313, 0.8779, 0.035], ["As", 0.881, 0.6288, 0.048], ["Ga", 0.039, 0.2198, 0.0017], ["Ga", 0.257, 0.0085, 0.0078], ["Ga", 0.9648, 0.7641, 0.9954], ["Ga", 0.2693, 0.5059, 0.0037], ["Ga", 0.4612, 0.2852, 0.0038], ["Ga", 0.783, 0.9951, 0.9915], ["Ga", 0.5476, 0.6977, 0.9982], ["Ga", 0.7664, 0.4944, 0.0059], ["O", 0.0328, 0.2492, 0.9418], ["O", 0.4507, 0.6216, 0.6449], ["O", 0.9646, 0.6678, 0.9479], ["O", 0.8687, 0.1302, 0.8261], ["La", 0.8866, 0.1396, 0.6625], ["Al", 0.4153, 0.0938, 0.9313], ["Al", 0.9458, 0.3702, 0.9251], ["La", 0.6586, 0.6759, 0.544], ["O", 0.1193, 0.5409, 0.8224], ["O", 0.8468, 0.3437, 0.4797], ["O", 0.1165, 0.8636, 0.5312], ["La", 0.669, 0.4469, 0.8194], ["La", 0.8355, 0.3176, 0.5589], ["O", 0.6284, 0.6362, 0.4678], ["O", 0.8823, 0.3783, 0.7974], ["O", 0.4364, 0.4741, 0.4862], ["La", 0.9822, 0.8099, 0.6656], ["Al", 0.8336, 0.5569, 0.6851], ["O", 0.1445, 0.6115, 0.588], ["O", 0.2824, 0.1484, 0.9077], ["O", 0.1521, 0.7279, 0.894], ["O", 0.3442, 0.6568, 0.7299], ["O", 0.0077, 0.4072, 0.5916], ["O", 0.4729, 0.7641, 0.5612], ["O", 0.9342, 0.2043, 0.7351], ["La", 0.9903, 0.5705, 0.7678], ["O", 0.3566, 0.9741, 0.9618], ["O", 0.9379, 0.5997, 0.6457], ["O", 0.7715, 0.9693, 0.7498], ["O", 0.0525, 0.474, 0.9046], ["Al", 0.5989, 0.9115, 0.8852], ["O", 0.1953, 0.1869, 0.5848], ["O", 0.1511, 0.4918, 0.7291], ["O", 0.6862, 0.5292, 0.6722], ["O", 0.8576, 0.3243, 0.8829], ["O", 0.1194, 0.7533, 0.7611], ["La", 0.6568, 0.105, 0.8002], ["O", 0.4251, 0.1532, 0.537], ["O", 0.1444, 0.1022, 0.9817], ["La", 0.2498, 0.4988, 0.5205], ["O", 0.6776, 0.8762, 0.5151], ["O", 0.417, 0.4057, 0.682], ["Al", 0.9232, 0.272, 0.8363], ["O", 0.6042, 0.8265, 0.7025], ["O", 0.6146, 0.2577, 0.8446], ["O", 0.6259, 0.0889, 0.6877], ["O", 0.9417, 0.8669, 0.8231], ["La", 0.4956, 0.9637, 0.5385], ["O", 0.9141, 0.9205, 0.4839], ["O", 0.5657, 0.7104, 0.7936], ["O", 0.2472, 0.697, 0.4989], ["O", 0.9588, 0.1898, 0.5944], ["O", 0.7175, 0.2449, 0.6222], ["La", 0.5309, 0.3167, 0.5119], ["O", 0.6879, 0.941, 0.8403], ["O", 0.4735, 0.8283, 0.8746], ["O", 0.7083, 0.8232, 0.9097], ["Al", 0.2412, 0.7752, 0.7265], ["O", 0.6736, 0.6076, 0.9798], ["O", 0.3428, 0.8405, 0.8028], ["O", 0.5998, 0.1281, 0.4692], ["O", 0.7929, 0.6148, 0.8347], ["O", 0.4074, 0.9079, 0.4715], ["La", 0.6703, 0.2432, 0.9136], ["O", 0.0752, 0.2014, 0.662], ["La", 0.1373, 0.2937, 0.7229], ["O", 0.0866, 0.9231, 0.6147], ["La", 0.5487, 0.6261, 0.7209], ["Al", 0.798, 0.9726, 0.5166], ["Al", 0.1348, 0.126, 0.9261], ["O", 0.0987, 0.1051, 0.476], ["Al", 0.9935, 0.5634, 0.5943], ["O", 0.8378, 0.4234, 0.9595], ["O", 0.3076, 0.1913, 0.6937], ["O", 0.377, 0.4057, 0.9785], ["Al", 0.7454, 0.9186, 0.6059], ["La", 0.5011, 0.8169, 0.6364], ["O", 0.3517, 0.9392, 0.61], ["La", 0.9772, 0.0207, 0.7703], ["La", 0.4783, 0.271, 0.7361], ["O", 0.5326, 0.0471, 0.8993], ["O", 0.2986, 0.3118, 0.7737], ["O", 0.2471, 0.2897, 0.5031], ["O", 0.5112, 0.4622, 0.7691], ["La", 0.3105, 0.5171, 0.7884], ["O", 0.0552, 0.5157, 0.4929], ["O", 0.0256, 0.9818, 0.7014], ["O", 0.8525, 0.9536, 0.569], ["La", 0.8792, 0.9614, 0.8924], ["Al", 0.8385, 0.3211, 0.7476], ["O", 0.652, 0.4398, 0.5568], ["O", 0.888, 0.4343, 0.7141], ["La", 0.2828, 0.1935, 0.8334], ["Al", 0.0921, 0.2823, 0.6131], ["La", 0.0099, 0.7192, 0.5019], ["O", 0.9003, 0.6301, 0.5557], ["O", 0.2234, 0.5916, 0.9563], ["Al", 0.6933, 0.9523, 0.7018], ["O", 0.1926, 0.0292, 0.7952], ["Al", 0.6034, 0.1422, 0.6352], ["Al", 0.3456, 0.2894, 0.6528], ["O", 0.8953, 0.8919, 0.9708], ["O", 0.304, 0.9189, 0.723], ["La", 0.2437, 0.7901, 0.576], ["O", 0.4939, 0.2141, 0.9532], ["O", 0.379, 0.3751, 0.5663], ["O", 0.617, 0.4724, 0.8919], ["O", 0.8461, 0.6729, 0.7246], ["La", 0.7572, 0.7834, 0.7942], ["O", 0.8008, 0.9412, 0.6583], ["O", 0.8007, 0.1306, 0.5132], ["O", 0.3826, 0.6231, 0.8493], ["O", 0.2135, 0.3653, 0.6401], ["La", 0.5638, 0.4374, 0.6239], ["Al", 0.307, 0.2398, 0.5525], ["La", 0.1402, 0.8237, 0.8311], ["O", 0.6174, 0.0115, 0.6036], ["Al", 0.4502, 0.7499, 0.8277], ["La", 0.2564, 0.5607, 0.6638], ["O", 0.7672, 0.0795, 0.9414], ["Al", 0.0948, 0.6154, 0.9261], ["O", 0.6912, 0.2839, 0.7558], ["O", 0.0786, 0.2861, 0.8416], ["La", 0.4206, 0.4922, 0.9089], ["La", 0.2158, 0.0174, 0.6611], ["La", 0.3278, 0.7909, 0.9269], ["O", 0.4754, 0.2293, 0.631], ["La", 0.0467, 0.0409, 0.5523], ["Al", 0.1322, 0.4261, 0.8586], ["O", 0.4355, 0.088, 0.7837], ["O", 0.2838, 0.3944, 0.8628], ["O", 0.4682, 0.6739, 0.9478], ["O", 0.0739, 0.0188, 0.8939], ["O", 0.6892, 0.7764, 0.6056], ["Al", 0.3315, 0.9745, 0.7736], ["O", 0.1878, 0.7604, 0.6734], ["La", 0.758, 0.6284, 0.9113]]}, "structure_after_r2scan": {"lattice_angstrom": [[11.336, 0.0, 0.0], [0.0, 11.336, 0.0], [0.0, 0.0, 31.73]], "sites_fractional": [["Ga", 0.0125, 0.0015, 0.4413], ["Ga", 0.2005, 0.2165, 0.452], ["Ga", 0.9534, 0.441, 0.4532], ["Ga", 0.2989, 0.7803, 0.453], ["Ga", 0.4941, 0.0173, 0.4357], ["Ga", 0.7593, 0.1977, 0.4567], ["Ga", 0.5193, 0.5289, 0.4404], ["Ga", 0.7043, 0.7576, 0.4463], ["As", 0.1089, 0.3666, 0.405], ["As", 0.3549, 0.1395, 0.4011], ["As", 0.1383, 0.8653, 0.4047], ["As", 0.3749, 0.6351, 0.4006], ["As", 0.632, 0.3663, 0.4071], ["As", 0.8749, 0.1163, 0.3996], ["As", 0.6156, 0.8832, 0.3953], ["As", 0.8671, 0.6279, 0.4113], ["Ga", 0.997, 0.2478, 0.3564], ["Ga", 0.2481, 0.9983, 0.3574], ["Ga", 0.9991, 0.7448, 0.3611], ["Ga", 0.2451, 0.498, 0.3597], ["Ga", 0.5004, 0.2571, 0.3593], ["Ga", 0.7511, 0.9995, 0.3546], ["Ga", 0.4968, 0.7481, 0.3541], ["Ga", 0.7478, 0.4988, 0.3609], ["As", 0.125, 0.125, 0.3126], ["As", 0.375, 0.375, 0.3126], ["As", 0.125, 0.625, 0.3126], ["As", 0.375, 0.875, 0.3126], ["As", 0.625, 0.125, 0.3126], ["As", 0.875, 0.375, 0.3126], ["As", 0.625, 0.625, 0.3126], ["As", 0.875, 0.875, 0.3126], ["Ga", 0.0, 0.0, 0.268], ["Ga", 0.25, 0.25, 0.268], ["Ga", 0.0, 0.5, 0.268], ["Ga", 0.25, 0.75, 0.268], ["Ga", 0.5, 0.0, 0.268], ["Ga", 0.75, 0.25, 0.268], ["Ga", 0.5, 0.5, 0.268], ["Ga", 0.75, 0.75, 0.268], ["As", 0.125, 0.375, 0.2233], ["As", 0.375, 0.125, 0.2233], ["As", 0.125, 0.875, 0.2233], ["As", 0.375, 0.625, 0.2233], ["As", 0.625, 0.375, 0.2233], ["As", 0.875, 0.125, 0.2233], ["As", 0.625, 0.875, 0.2233], ["As", 0.875, 0.625, 0.2233], ["Ga", 0.0, 0.25, 0.1786], ["Ga", 0.25, 0.0, 0.1786], ["Ga", 0.0, 0.75, 0.1786], ["Ga", 0.25, 0.5, 0.1786], ["Ga", 0.5, 0.25, 0.1786], ["Ga", 0.75, 0.0, 0.1786], ["Ga", 0.5, 0.75, 0.1786], ["Ga", 0.75, 0.5, 0.1786], ["As", 0.125, 0.125, 0.134], ["As", 0.375, 0.375, 0.134], ["As", 0.125, 0.625, 0.134], ["As", 0.375, 0.875, 0.134], ["As", 0.625, 0.125, 0.134], ["As", 0.875, 0.375, 0.134], ["As", 0.625, 0.625, 0.134], ["As", 0.875, 0.875, 0.134], ["Ga", 0.0045, 0.994, 0.0871], ["Ga", 0.2468, 0.2541, 0.0914], ["Ga", 0.0026, 0.4998, 0.0901], ["Ga", 0.2524, 0.7488, 0.0893], ["Ga", 0.5083, 0.9948, 0.087], ["Ga", 0.7535, 0.2447, 0.0887], ["Ga", 0.5052, 0.4957, 0.0904], ["Ga", 0.7452, 0.7551, 0.0876], ["As", 0.1294, 0.3805, 0.0433], ["As", 0.3772, 0.1333, 0.0497], ["As", 0.1263, 0.8593, 0.0401], ["As", 0.3879, 0.628, 0.0474], ["As", 0.6267, 0.3679, 0.0442], ["As", 0.8802, 0.1229, 0.0417], ["As", 0.6314, 0.8764, 0.0339], ["As", 0.8773, 0.6257, 0.0478], ["Ga", 0.0373, 0.2224, 0.0028], ["Ga", 0.254, 0.0075, 0.008], ["Ga", 0.9607, 0.7609, 0.9955], ["Ga", 0.2687, 0.5036, 0.0029], ["Ga", 0.4617, 0.2841, 0.0034], ["Ga", 0.785, 0.9921, 0.9887], ["Ga", 0.5409, 0.6981, 0.997], ["Ga", 0.761, 0.4934, 0.0045], ["O", 0.0354, 0.2587, 0.9436], ["O", 0.4385, 0.6051, 0.6392], ["O", 0.9556, 0.6579, 0.9501], ["O", 0.8707, 0.1189, 0.8246], ["La", 0.8777, 0.1259, 0.6613], ["Al", 0.4157, 0.0911, 0.9317], ["Al", 0.9412, 0.3701, 0.9239], ["La", 0.662, 0.6447, 0.5429], ["O", 0.1077, 0.5479, 0.8203], ["O", 0.8446, 0.3378, 0.478], ["O", 0.1191, 0.856, 0.5283], ["La", 0.6613, 0.4341, 0.8183], ["La", 0.8272, 0.3022, 0.5565], ["O", 0.6215, 0.632, 0.4686], ["O", 0.8722, 0.3664, 0.7947], ["O", 0.4323, 0.4693, 0.4847], ["La", 0.9778, 0.7961, 0.6624], ["Al", 0.8206, 0.5402, 0.6817], ["O", 0.1321, 0.5999, 0.5851], ["O", 0.2853, 0.1542, 0.9089], ["O", 0.1363, 0.7334, 0.897], ["O", 0.3373, 0.646, 0.7263], ["O", 0.9973, 0.3923, 0.5901], ["O", 0.4673, 0.7571, 0.5569], ["O", 0.9253, 0.1877, 0.7337], ["La", 0.9804, 0.5498, 0.7611], ["O", 0.3507, 0.9724, 0.9613], ["O", 0.9272, 0.586, 0.6434], ["O", 0.7643, 0.9513, 0.7473], ["O", 0.0441, 0.4764, 0.9022], ["Al", 0.6016, 0.9043, 0.885], ["O", 0.1852, 0.1749, 0.581], ["O", 0.1449, 0.4695, 0.7278], ["O", 0.674, 0.5148, 0.6682], ["O", 0.8574, 0.3168, 0.8817], ["O", 0.1085, 0.7342, 0.7519], ["La", 0.6539, 0.0918, 0.7988], ["O", 0.4204, 0.1363, 0.537], ["O", 0.1439, 0.1066, 0.9829], ["La", 0.2481, 0.4903, 0.5192], ["O", 0.6937, 0.8485, 0.4986], ["O", 0.4063, 0.3921, 0.68], ["Al", 0.9188, 0.2633, 0.8345], ["O", 0.5977, 0.8117, 0.6975], ["O", 0.6192, 0.245, 0.8441], ["O", 0.6248, 0.0731, 0.6842], ["O", 0.9451, 0.8482, 0.8219], ["La", 0.4936, 0.9491, 0.5344], ["O", 0.9246, 0.9167, 0.4808], ["O", 0.5504, 0.7103, 0.7901], ["O", 0.2409, 0.6861, 0.4956], ["O", 0.9501, 0.1742, 0.5927], ["O", 0.7061, 0.232, 0.6189], ["La", 0.5172, 0.3017, 0.5068], ["O", 0.691, 0.9325, 0.84], ["O", 0.4792, 0.8185, 0.8719], ["O", 0.7097, 0.8171, 0.9104], ["Al", 0.2349, 0.7636, 0.7202], ["O", 0.6649, 0.6052, 0.9792], ["O", 0.3252, 0.8518, 0.8046], ["O", 0.593, 0.1226, 0.4662], ["O", 0.7784, 0.6042, 0.8342], ["O", 0.4038, 0.9025, 0.4686], ["La", 0.6702, 0.2379, 0.9133], ["O", 0.0672, 0.1877, 0.6603], ["La", 0.1316, 0.2677, 0.7237], ["O", 0.077, 0.9103, 0.6114], ["La", 0.5437, 0.6153, 0.7176], ["Al", 0.7999, 0.9604, 0.5096], ["Al", 0.1366, 0.1367, 0.9278], ["O", 0.0991, 0.1057, 0.4741], ["Al", 0.9832, 0.5483, 0.5918], ["O", 0.8282, 0.4209, 0.9571], ["O", 0.2994, 0.1757, 0.6925], ["O", 0.3776, 0.4039, 0.9776], ["Al", 0.7411, 0.9056, 0.6022], ["La", 0.4952, 0.7999, 0.6315], ["O", 0.3462, 0.928, 0.608], ["La", 0.9753, 0.0021, 0.7691], ["La", 0.472, 0.2576, 0.7343], ["O", 0.5296, 0.0367, 0.8999], ["O", 0.2965, 0.3021, 0.7731], ["O", 0.2589, 0.2825, 0.5007], ["O", 0.5053, 0.4541, 0.7675], ["La", 0.3059, 0.505, 0.7843], ["O", 0.0539, 0.5058, 0.4922], ["O", 0.0188, 0.9654, 0.6985], ["O", 0.8412, 0.9379, 0.5628], ["La", 0.8903, 0.9558, 0.8896], ["Al", 0.8293, 0.3047, 0.7454], ["O", 0.6454, 0.4252, 0.5534], ["O", 0.8748, 0.4154, 0.71], ["La", 0.2687, 0.1873, 0.8328], ["Al", 0.0825, 0.2674, 0.611], ["La", 0.0094, 0.7087, 0.5005], ["O", 0.8884, 0.6127, 0.5528], ["O", 0.2181, 0.5843, 0.955], ["Al", 0.6885, 0.9357, 0.6987], ["O", 0.1825, 0.0519, 0.7837], ["Al", 0.5958, 0.1261, 0.6324], ["Al", 0.3364, 0.2741, 0.6518], ["O", 0.9013, 0.8917, 0.9703], ["O", 0.2955, 0.9072, 0.7208], ["La", 0.2378, 0.7783, 0.5755], ["O", 0.498, 0.2064, 0.9547], ["O", 0.376, 0.3618, 0.5666], ["O", 0.6001, 0.4677, 0.8899], ["O", 0.8292, 0.6508, 0.7234], ["La", 0.7489, 0.7715, 0.794], ["O", 0.7962, 0.9246, 0.6546], ["O", 0.7959, 0.1182, 0.5084], ["O", 0.3494, 0.6373, 0.8451], ["O", 0.2062, 0.3488, 0.6369], ["La", 0.5522, 0.4149, 0.6204], ["Al", 0.3038, 0.2272, 0.5517], ["La", 0.1371, 0.7645, 0.8258], ["O", 0.6126, 0.9974, 0.5997], ["Al", 0.4368, 0.7536, 0.8243], ["La", 0.2491, 0.5423, 0.6606], ["O", 0.7714, 0.0748, 0.9384], ["Al", 0.0871, 0.6135, 0.9273], ["O", 0.6821, 0.2682, 0.7537], ["O", 0.0728, 0.2912, 0.8373], ["La", 0.4071, 0.4944, 0.9081], ["La", 0.2085, 0.0041, 0.6581], ["La", 0.3237, 0.797, 0.922], ["O", 0.4659, 0.2107, 0.631], ["La", 0.04, 0.0291, 0.5485], ["Al", 0.1231, 0.43, 0.856], ["O", 0.4318, 0.081, 0.7809], ["O", 0.2747, 0.3976, 0.8599], ["O", 0.4566, 0.6765, 0.9475], ["O", 0.0717, 0.0403, 0.893], ["O", 0.6848, 0.764, 0.6], ["Al", 0.3185, 0.9762, 0.7698], ["O", 0.1882, 0.7498, 0.6667], ["La", 0.7506, 0.6222, 0.9105]]}, "definitions": "The barrier for holes is the channel's valence edge less the insulator's, and that for electrons is the insulator's conduction edge less the channel's. By our own rule, the glass's valence edge passes over one filled level for every 20 anions, which in oxides usually puts it 0.2 to 0.7 eV under the highest, and with nitrogen can put it further. Its conduction edge passes over up to as many empty levels that are spread over fewer than ten atoms.", "run_times": ["r²SCAN and HSE06 on the channel's crystal in our DFT code (8 atoms): 46 s on 16 vCPUs (Intel Xeon).", "melt, quench and vibrations of the glass with PET-MAD, 6 runs (100 atoms): 806 to 864 s each on 4 vCPUs (Intel Xeon).", "r²SCAN relaxation of the glass in our DFT code, 6 runs (100 atoms): 93 to 363 s each on 16 vCPUs (AMD EPYC, Intel Xeon).", "levels of the glass in our DFT code, once with HSE06 and twice with dielectric-dependent PBE0, 6 runs (100 atoms): 216 to 385 s each on 16 vCPUs (AMD EPYC).", "melt and quench of the insulator on the channel with PET-MAD, 10 runs (225 atoms): 512 to 1,559 s each on 16 vCPUs (AMD EPYC, Intel Xeon).", "r²SCAN relaxation of the stack in our DFT code, 10 runs (225 atoms): 307 to 963 s each on 16 vCPUs (AMD EPYC, Intel Xeon)."]}